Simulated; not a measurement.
{"formula": "BaCm2F8", "space_group": "C2/m", "property": "electric field gradients and quadrupole couplings", "method": {"name": "r²SCAN", "program": "dft", "known_error": "In our tests on 74 crystals, none a known magnet or with a U, 83 quadrupole couplings lay typically 10% from the measured ones, but small ones can be far off, and in four salts with nearly degenerate d orbitals Fe's Mössbauer splittings were mostly 1.6 to 3 times too large."}, "notes": ["The gradients are for atoms at rest. Vzz is the tensor's principal value of largest size. A coupling is the size of eQVzz/h, for the isotope's tabulated quadrupole moment Q (Stone, IAEA, INDC(NDS)-0833, 2021). A site's number counts its element's sites in the structure's order.", "Spin–orbit coupling is left out, which can move the gradients at and beside Cm. In our tests it moved some heavy elements' by next to nothing, and Bi's in Bi₂Se₃ by over half.", "The gradients are those of the magnetic state, whose order, uneven filling of the orbitals or slight distortion can give a site a gradient or an asymmetry that the structure's symmetry forbids. Where it makes a site's atoms differ, the largest is given. An NQR line leaves out the hyperfine field of that order, which would split it.", "The remaining notes are on the crystal's structure and ground state.", "Nearly all the compounds of Cm from which the hull is built are copies of like elements' compounds, so a missing competing phase is likelier than usual.", "The gap of a halide in r²SCAN is typically 25 to 35% too narrow, by our tests.", "With spin–orbit coupling a gap in r²SCAN is usually too narrow, so it needn't be nearer the real one than the gap without.", "r²SCAN can choose the wrong magnetic order, or give one to a crystal that really has none."], "structure": {"cell": {"a": 7.21, "b": 10.801, "c": 4.376, "beta": 101.09}, "sites": [["Ba", "2a", 0, 0, 0], ["Cm", "4h", 0, 0.3233, 0.5], ["F", "4g", 0, 0.2501, 0], ["F", "4i", 0.3827, 0, 0.2088], ["F", "8j", 0.1864, 0.1367, 0.5639]], "relaxed_in": "r²SCAN", "starting_structure": "a guess, made by putting other elements into another crystal's structure, with its cell estimated from like compounds, by learned potentials and a fit to DFT's volumes"}, "values": {"sites": {"Ba": {"Vzz_1e21_V_per_m2": 5.39, "asymmetry": 0.26, "Vzz_axis": "at 90° to its shortest bond (to F)", "isotope": "137Ba", "quadrupole_coupling_size_MHz": 30.8, "highest_NQR_line_MHz": 15.6}, "Cm": {"Vzz_1e21_V_per_m2": null}, "F1": {"Vzz_1e21_V_per_m2": 3.21, "asymmetry": 0.41}, "F2": {"Vzz_1e21_V_per_m2": -4.23, "asymmetry": 0.38}, "F3": {"Vzz_1e21_V_per_m2": -1.57, "asymmetry": 0.77}}}, "ground_state": {"method": "r²SCAN", "program": "dft", "energy_above_hull_meV_per_atom": 20, "magnetic_order": "antiferromagnetic"}, "notes_on_the_results": {"notes": ["In 10²¹ V/m², Vzz comes out as +21.4 (asymmetry 0.15) at Cm. That isn't given as a value, since the f shell may be partly filled, and this calculation can't be relied on for which of its orbitals are filled."]}, "run_times": {"this_property": ["r²SCAN single point with electric field gradients (22 atoms, 120 k-points, spin-polarised): 26 s on 16 vCPUs (Intel Xeon)."]}}